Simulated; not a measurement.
{"formula": "La6MgGe2S14", "space_group": "P3", "property": "electric field gradients and quadrupole couplings", "method": {"name": "r²SCAN", "program": "dft", "known_error": "In our tests on 74 crystals, 83 quadrupole couplings of various elements lay typically 10% from the measured ones, and within 25% four times in five, though small ones can be far off."}, "notes": ["The gradients are for atoms at rest. Vzz is the tensor's principal value of largest size. A coupling is the size of eQVzz/h, for the isotope's tabulated quadrupole moment Q (Stone, IAEA, INDC(NDS)-0833, 2021). A site's number counts its element's sites in the structure's order.", "The remaining notes are on the crystal's structure and ground state.", "The gap in r²SCAN is typically 20 to 30% too narrow, by our tests."], "caution": "Some of these results are doubtful; see the notes after them.", "structure": {"cell": {"a": 10.406, "c": 5.838}, "sites": [["La", "3d", 0.1244, 0.357, 0], ["La", "3d", 0.3565, 0.2312, 0.4929], ["Mg", "1a", 0, 0, 0.7607], ["Ge", "1b", "1/3", "2/3", 0.4169], ["Ge", "1c", "2/3", "1/3", 0.9077], ["S", "1b", "1/3", "2/3", 0.7895], ["S", "1c", "2/3", "1/3", 0.2812], ["S", "3d", 0.0865, 0.2443, 0.5237], ["S", "3d", 0.1092, 0.5885, 0.2673], ["S", "3d", 0.244, 0.1601, -0.0004], ["S", "3d", 0.5216, 0.1087, 0.7606]], "relaxed_in": "r²SCAN", "starting_structure": "a calculated one from the Alexandria database"}, "values": {"sites": {"La1": {"Vzz_1e21_V_per_m2": -9.07, "asymmetry": 0.95, "Vzz_axis": "at 50° to its shortest bond (to S)", "isotope": "139La", "quadrupole_coupling_size_MHz": 45.2, "highest_NQR_line_MHz": 8.73}, "La2": {"Vzz_1e21_V_per_m2": 7.93, "asymmetry": 0.9, "Vzz_axis": "at 52° to its shortest bond (to S)", "isotope": "139La", "quadrupole_coupling_size_MHz": 39.5, "highest_NQR_line_MHz": 7.72}, "Mg": {"Vzz_1e21_V_per_m2": 0.22, "asymmetry": 0.0, "isotope": "25Mg", "quadrupole_coupling_size_MHz": 1.04, "highest_NQR_line_MHz": 0.311}, "Ge1": {"Vzz_1e21_V_per_m2": -2.9, "asymmetry": 0.0, "isotope": "73Ge", "quadrupole_coupling_size_MHz": 13.8, "highest_NQR_line_MHz": 2.29}, "Ge2": {"Vzz_1e21_V_per_m2": -2.14, "asymmetry": 0.0, "isotope": "73Ge", "quadrupole_coupling_size_MHz": 10.1, "highest_NQR_line_MHz": 1.69}, "S1": {"Vzz_1e21_V_per_m2": 13.9, "asymmetry": 0.0, "isotope": "33S", "quadrupole_coupling_size_MHz": 23.2, "highest_NQR_line_MHz": 11.6}, "S2": {"Vzz_1e21_V_per_m2": 13.4, "asymmetry": 0.0, "isotope": "33S", "quadrupole_coupling_size_MHz": 22.4, "highest_NQR_line_MHz": 11.2}, "S3": {"Vzz_1e21_V_per_m2": 2.2, "asymmetry": 0.49, "isotope": "33S", "quadrupole_coupling_size_MHz": 3.7, "highest_NQR_line_MHz": 1.92}, "S4": {"Vzz_1e21_V_per_m2": 13.7, "asymmetry": 0.08, "isotope": "33S", "quadrupole_coupling_size_MHz": 23.0, "highest_NQR_line_MHz": 11.5}, "S5": {"Vzz_1e21_V_per_m2": 2.48, "asymmetry": 0.49, "isotope": "33S", "quadrupole_coupling_size_MHz": 4.17, "highest_NQR_line_MHz": 2.16}, "S6": {"Vzz_1e21_V_per_m2": 13.7, "asymmetry": 0.06, "isotope": "33S", "quadrupole_coupling_size_MHz": 23.0, "highest_NQR_line_MHz": 11.5}}}, "ground_state": {"method": "r²SCAN", "program": "dft", "energy_above_hull_meV_per_atom": 0, "magnetic_order": "none"}, "notes_on_the_results": {"notes": ["Where the asymmetry is near 1, Vzz's sign and axis say little."]}, "run_times": {"this_property": ["r²SCAN single point with electric field gradients (23 atoms, 112 k-points): 17 s on 16 vCPUs (AMD EPYC)."]}}